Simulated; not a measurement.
{"formula": "TiS2", "space_group": "R-3m", "property": "lattice thermal conductivity", "of": {"temperature_K": 300}, "method": {"name": "harmonic phonons by finite displacements in r²SCAN+rVV10", "program": "Our DFT code for the forces and phonopy 4.13 for the interpolation, with our own scripts for the force constants and sums", "known_error": "In our tests of r²SCAN, 11 of 136 crystals with a measured structure had an imaginary mode, and in 7 crystals whose lowest mode was at 20i to 73i cm⁻¹, VASP's lay within 9 cm⁻¹ of it."}, "notes": ["Wavevectors q are in the reciprocal axes of the conventional cell."], "caution": "Some of these results are doubtful; see the notes after them.", "values": {"conductivity_W_per_m_K": null}, "structure": {"cell": {"a": 3.41, "c": 18.91}, "sites": [["Ti", "3a", 0, 0, 0], ["S", "6c", 0, 0, 0.4076]], "relaxed_in": "r²SCAN+rVV10", "starting_structure": "a calculated one from the Materials Project"}, "ground_state": {"method": "r²SCAN+rVV10", "program": "our DFT code", "energy_above_hull_meV_per_atom": 27, "magnetic_order": "none"}, "notes_on_the_results": {"notes": ["No conductivity was calculated, since the Boltzmann equation needs every phonon to be real.", "With so small a gap the electrons are smeared by 0.15 eV, as a metal's are, which can put some of them across it.", "There are imaginary modes at 3 of the 8 wavevectors that were calculated. The lowest calculated mode is 38i cm⁻¹ at q = (1/2, 0, 1/2). It has 90% of its kinetic energy on Ti and 10% on S, and moves the atoms mostly perpendicular to c. Ti moves furthest. So the crystal would distort at 0 K, unless zero-point motion prevents it. Heat can make such a structure stable, which harmonic phonons can't show.", "The remaining notes are on the crystal's structure and ground state.", "The crystal's relaxation moved far from the starting structure.", "The crystal lies 27 meV per atom above another structure of this formula, one from the Materials Project in space group P-3m1.", "In r²SCAN+rVV10, a gap as narrow as this crystal's is often half the real one, or less."]}, "run_times": {"this_property": ["Our DFT code, r²SCAN+rVV10 single point (3 atoms, 3,136 k-points): 9 s on 4 vCPUs (AMD EPYC).", "Our DFT code, r²SCAN+rVV10 single point, 37 runs: from 10 s (3 atoms, 6,912 k-points) to 71 s (6 atoms, 3,456 k-points) on 16 vCPUs (AMD EPYC), summing to 24 min.", "phonopy, phonon spectrum and thermal properties from given force constants (3 atoms): 2 s on 4 vCPUs (AMD EPYC).", "phonopy, phonon density of states from given force constants (3 atoms): 2 s on 4 vCPUs (AMD EPYC).", "Together these used 6.3 vCPU-hours."]}}